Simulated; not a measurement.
{"formula": "AgI3O8", "space_group": "Pnc2", "property": "point defect", "of": {"defect": "Co on Ag's site", "site": ["Ag", "2b", 0.5, 0, 0.028]}, "method": {"name": "r²SCAN supercell at one k-point, searched from several starting structures in PBEsol, corrected for its size, and set against HSE06's band edges", "program": "VASP 6.6.1, with our DFT code for the band edges and the permittivity, and pydefect 0.10.1 for the correction", "known_error": "Twenty-nine levels of Ti to Cu, nearly all in tetrahedral semiconductors, were 0.2 eV from measured ones on average, but both in gaps of over 3.5 eV were 0.8 too high; formation energies were 0.5 eV off for Schottky and Frenkel pairs, nearly all in halides, and a like calculation of neutral oxygen vacancies was 0.8 eV off."}, "notes": ["The band edges are HSE06's, by our DFT code, 3.7 eV apart. Aligned by the mean electrostatic potential, HSE06's valence-band top lies 0.85 eV below r²SCAN's, and its conduction-band bottom 0.33 eV above r²SCAN's, whose gap is 2.55 eV with the supercell's settings. These values leave out spin–orbit coupling, which narrows the ground state's gap by 0.22 eV. Unless it is said below, a deep level stays put while those edges move, so its depth changes by that edge's shift.", "Only the nearest neighbours are listed, so longer bonds may be left out.", "The remaining notes are on the crystal's structure and ground state.", "r²SCAN puts Cu's and Ag's filled d levels too high, so such a compound's gap is typically 0.8 to 1.5 eV too narrow, and can close.", "With spin–orbit coupling a gap in r²SCAN is usually too narrow, so it needn't be nearer the real one than the gap without."], "caution": "The crystal's structure or ground state is in some doubt; see the notes after the results.", "structure": {"cell": {"a": 8.19, "b": 8.168, "c": 11.74}, "sites": [["Ag", "2a", 0, 0, 0], ["Ag", "2b", 0.5, 0, 0.028], ["I", "2a", 0, 0, 0.5731], ["I", "2b", 0.5, 0, 0.4507], ["I", "4c", 0.2542, 0.2192, 0.8221], ["I", "4c", 0.2717, 0.7445, 0.705], ["O", "4c", 0.0526, 0.1655, 0.67], ["O", "4c", 0.079, 0.2454, 0.4124], ["O", "4c", 0.2348, 0.5689, 0.6152], ["O", "4c", 0.2336, 0.5903, 0.0877], ["O", "4c", 0.2755, 0.0031, 0.8461], ["O", "4c", 0.3331, 0.5445, 0.8531], ["O", "4c", 0.4188, 0.2387, 0.4379], ["O", "4c", 0.4876, 0.7382, 0.1822]], "relaxed_in": "r²SCAN", "starting_structure": "a measured one from the Crystallography Open Database"}, "values": {"stable_charges": null, "transition_levels": null, "formation_energy_with_fermi_level_at_valence_band_top_eV": null, "formation_energy_with_fermi_level_in_mid_gap_eV": null}, "ground_state": {"method": "r²SCAN", "program": "our DFT code", "energy_above_hull_meV_per_atom": 0, "magnetic_order": "none"}, "notes_on_the_results": {"notes": ["Charges from +4 to −4 were calculated, in a supercell of 96 atoms whose images lie 11.6 Å apart. There, at one mean-value k-point, away from Γ, VASP relaxed 51 defect structures with PBEsol, and then, with r²SCAN, the best at each charge that the defect held. A relaxation stops, often at its first step in the second functional, once it is predicted to gain under 4 meV more in the first or 8 meV in the second, and that gain is counted. One that runs out of steps may have up to 50 meV left. The size correction (after Kumagai and Oba) uses a static permittivity of 8 to 22 by axis. Of two sites it is on the one that is lowest at a charge of +2, by 1.05 eV in PBEsol. Its other charges were started only there, and on another site its levels may differ.", "The defect's levels aren't settled, since at a charge of +4, +3, +2 and −2 a run didn't finish or didn't settle, and at a charge of −4 the whole cell rearranged. Started from the same rearrangement, the perfect supercell gains nothing that matters in PBEsol, so the rearrangement is the defect's own, and reaches too far for this cell.", "The study goes on without counting those runs of the defect, so none of the numbers below is settled. That leaves no calculated state at a charge of +2 and −4, though one there may be stable. It may lie far lower, so any formation energy below may be far too high, and any charge beyond those that were calculated is a guess. As the Fermi level rises through the gap, the defect's charge goes from +1 to −1, then −3. (+1/−1) lies 2.17 eV above the valence-band top and 1.56 eV below the conduction-band bottom. It takes more than one electron at once (negative U), and there the charge 0 lies 0.30 eV higher. (−1/−3) lies 2.68 eV above the valence-band top and 1.05 eV below the conduction-band bottom. It takes more than one electron at once (negative U), and there the charge −2 lies 0.44 eV higher.", "At a charge of +1, with three unpaired electrons and 92% of the atoms' spin on one Co, it has 6 O at 2.07 to 2.23 Å, where Ag had 8 O at 2.47 to 2.82 Å (of which 2 O are now 3.47 to 3.51 Å away), and lies 0.5 Å off the site. At a charge of −1, with three unpaired electrons and 92% of the atoms' spin on one Co, it has 5 O at 1.91 to 2.69 Å, where Ag had 8 O at 2.47 to 2.82 Å (of which 3 O are now 3.05 to 3.38 Å away), and lies 0.3 Å off the site, and 2 O atoms have moved 0.9 to 1.1 Å off their sites. At a charge of −3, with five unpaired electrons and 62% of the atoms' spin on one Co, it has 5 O at 1.74 to 2.36 Å, where Ag had 8 O at 2.47 to 2.82 Å (of which 3 O are now 3.43 to 3.91 Å away), and lies 1.0 Å off the site, and one O atom has moved 1.6 Å towards the defect's site.", "Formation energy, not settled: 2.11 eV with the Fermi level in mid-gap (0.24 eV at the valence-band top and −1.24 eV at the conduction-band bottom), with chemical potentials, counted from the elements at 0 K, of −3.48 eV for Co and −0.80 eV for Ag, in equilibrium with solid AgIO₃ from the Materials Project and solid Co(IO₃)₃ (structure by analogy). By these energies the crystal can't form from I₂ and O₂ at 1000 K and 1 bar (−1.06 eV for I and −1.10 eV for O), so the growth that needs the least of those gases is taken, whether or not it is the best. Where the energy is below zero, the defect would form until it had moved the Fermi level.", "At a charge of −1 the defect can capture a hole from the valence-band top, which frees 1.87 eV. Its luminescence isn't settled, since its levels aren't, so these numbers are only for information. The atoms then move, by 14.3 amu^½ Å in mass-weighted distance, and give 0.82 eV to phonons, so the emission peaks at 1.04 eV. Of that relaxation, 0.18 eV is the correction for the cell's size, mostly for the ions' polarisation beyond it. The motion and its forces are only those within the cell. By the forces that set off that motion, the phonons' mean energy is 35 meV, and so the Huang–Rhys factor is 23. That makes the band 0.40 eV wide at half its height in the cold, and 0.52 eV at 300 K. The two states' parabolas cross 0.33 eV up, which is the classical barrier to capture without light. Any error in HSE06's gap passes into these energies. This capture is at the level (0/−1), 1.87 eV above the valence-band top and 1.86 eV below the conduction-band bottom. That isn't among the levels above, since the state at a charge of 0 misses being stable by 0.30 eV where it comes nearest. In that state, with two unpaired electrons and 75% of the atoms' spin on one Co, it has 6 O at 1.95 to 2.87 Å, where Ag had 8 O at 2.47 to 2.82 Å (of which 2 O are now 3.25 to 3.39 Å away), and lies 0.3 Å off the site.", "At a charge of +4, +3, +2, 0, −2 and −4 at least one starting structure didn't settle, or rearranged the whole cell, and is left out. Where Co has a partly filled d or f shell, its levels are less sure, since r²SCAN misplaces such a shell. At a charge of +4 a state with two unpaired electrons lay lowest in PBEsol, but had some of its charge in a band. So the one that was kept, with no unpaired electrons, may be an excited state, and that charge more stable than it seems. At a charge of +3 a state with one unpaired electron lay lowest in PBEsol, but had some of its charge in a band. So the one that was kept, with five unpaired electrons, may be an excited state, and that charge more stable than it seems. Not every starting structure settled in the search for a distortion that traps an electron at a charge of +4, so a lower state at a charge of +3 may have been missed.", "These further numbers aren't settled. A state at a charge of +2 isn't counted, since the run of another spin didn't settle. A state at a charge of −4 isn't counted, since the whole cell rearranged. If they are counted, then by r²SCAN's own states, at +4, +3, +2, +1, 0, −1, −2, −3 and −4, (+2/+1) lies 0.19 eV above the valence-band top, and (−3/−4) lies 0.66 eV below the conduction-band bottom. At a charge of +3 the search for a trapped electron found one that is bound by 2.36 eV, but its level reached the gap's other edge, where this method can't follow it. The distortion that traps the electron costs 0.77 eV, so that its light would peak at 0.60 eV.", "The remaining notes are on the crystal's structure and ground state.", "The ground state's band edges weren't searched for again with spin–orbit coupling, so its gap with that may be too wide."]}, "run_times": {"this_property": ["Our DFT code, r²SCAN single point (48 atoms, 18 k-points): 40 s on 4 vCPUs (AMD EPYC).", "Our DFT code, HSE06 single point with band energies (48 atoms, 18 k-points, bands at 2 k-points): 9.1 min on 32 vCPUs (AMD EPYC).", "Our DFT code, r²SCAN single point with band energies (48 atoms, 24 k-points, bands at 4 k-points): 23 s on 16 vCPUs (AMD EPYC).", "Our DFT code, r²SCAN DFPT Γ-point phonons, permittivity and Born charges with their ground state (48 atoms, 24 k-points, further k-points of its own for the field's response): 8.5 min on 16 vCPUs (AMD EPYC).", "pydefect, finite-size charge corrections, 54 runs: 2 to 7 s each on 4 vCPUs, summing to 2.6 min.", "Its runs, timed or not, include those on the perfect crystal, and any on an element, but not those behind its hull of competing phases."]}}